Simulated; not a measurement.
{"series": "on several surfaces: AlBr₃ monomer binds at X–H and loses Br as HBr", "what_changes": "the surface", "about": "These values are gathered from the members' own records, and the series may have further members that aren't given here. A pair of members is compared in the methods that have both. The methods disagree on it if two put it in opposite orders, each by more than any stated margin, and it's otherwise too close to tell if one is within that margin. Signs are counted likewise. A percentage is null where the mean size is within the margin. Agreement between methods doesn't show that they're right.", "quantities": [{"quantity": "the barrier from the lowest earlier minimum on the surface to the saddle, in eV", "methods_and_checks": ["Plane-wave PAW DFT on slabs in the DFT code, with no zero-point terms. A learned potential proposed the structures, r²SCAN+rVV10 converged them, and any other method is a single point on those. This sort of step missed our check against measurements. Against 4 measured apparent activation energies, of silanes with silica's OH and of water with Al–CH₃, with zero-point terms added, r²SCAN+rVV10 was off by 0.27 eV on average (31% of their mean size), and too low in 2. On the same structures the error was 0.26 eV (30%) in HSE06-D3(BJ), 0.28 eV (33%) in rev-vdW-DF2, 0.48 eV (56%) in RPBE. Of 5 differences over 0.3 eV between those cases, r²SCAN+rVV10 had the right sign in 3, and was off by 0.45 eV (55%) on average. One reference was measured in supercritical CO₂, and one is our slope through two measured rates. No barrier of a metal precursor, or on a nitride, was checked. As a rough test of energies, one molecule's ligand exchanges in r²SCAN+rVV10 released this share of a whole cycle's measured heat, which includes the film's condensation: 72% for Al₂O₃. RPBE has no dispersion term, so can put a state that dispersion binds, as it does a large adsorbed molecule, far too high. The methods' agreement is therefore also counted without it."], "members": [{"member": "AlN(10-10), with one NH₂ on each top Al and one H on each top N", "r²SCAN+rVV10": 0.53, "HSE06-D3(BJ)": 0.62, "rev-vdW-DF2": 0.52, "RPBE": 0.49, "ωB97M-V": 0.61}, {"member": "hydroxylated α-Al₂O₃(0001), with 15.3 bridging OH per nm²", "r²SCAN+rVV10": 1.18, "HSE06-D3(BJ)": 1.23, "rev-vdW-DF2": 1.09, "RPBE": 1.09, "ωB97M-V": 1.26}], "agreement": {"margin": 0.03, "all methods but RPBE": {"on_each_member's_sign": {"agree": 2, "disagree": 0}, "on_each_pair's_order": {"agree": 1, "disagree": 0}}, "all methods": {"on_each_member's_sign": {"agree": 2, "disagree": 0}, "on_each_pair's_order": {"agree": 1, "disagree": 0}}, "HSE06-D3(BJ) against r²SCAN+rVV10": {"on_each_member's_sign": {"agree": 2, "disagree": 0}, "on_each_pair's_order": {"agree": 1, "disagree": 0}, "mean_difference": 0.07, "mean_absolute_difference_as_percent_of_the_mean_size": 8.2, "mean_absolute_difference_in_changes_between_members_as_percent_of_their_mean_size": 6.2}, "rev-vdW-DF2 against r²SCAN+rVV10": {"on_each_member's_sign": {"agree": 2, "disagree": 0}, "on_each_pair's_order": {"agree": 1, "disagree": 0}, "mean_difference": -0.05, "mean_absolute_difference_as_percent_of_the_mean_size": 5.8, "mean_absolute_difference_in_changes_between_members_as_percent_of_their_mean_size": 12.3}, "ωB97M-V against r²SCAN+rVV10": {"on_each_member's_sign": {"agree": 2, "disagree": 0}, "on_each_pair's_order": {"agree": 1, "disagree": 0}, "mean_difference": 0.08, "mean_absolute_difference_as_percent_of_the_mean_size": 9.4, "mean_absolute_difference_in_changes_between_members_as_percent_of_their_mean_size": 0.0}, "RPBE against r²SCAN+rVV10": {"on_each_member's_sign": {"agree": 2, "disagree": 0}, "on_each_pair's_order": {"agree": 1, "disagree": 0}, "mean_difference": -0.065, "mean_absolute_difference_as_percent_of_the_mean_size": 7.6, "mean_absolute_difference_in_changes_between_members_as_percent_of_their_mean_size": 7.7}}}, {"quantity": "the largest rise on the whole way from the reactants to the products, any desorption included, in eV", "methods_and_checks": ["Plane-wave PAW DFT on slabs in the DFT code, with no zero-point terms. A learned potential proposed the structures, r²SCAN+rVV10 converged them, and any other method is a single point on those. This sort of step missed our check against measurements. Against 4 measured apparent activation energies, of silanes with silica's OH and of water with Al–CH₃, with zero-point terms added, r²SCAN+rVV10 was off by 0.27 eV on average (31% of their mean size), and too low in 2. On the same structures the error was 0.26 eV (30%) in HSE06-D3(BJ), 0.28 eV (33%) in rev-vdW-DF2, 0.48 eV (56%) in RPBE. Of 5 differences over 0.3 eV between those cases, r²SCAN+rVV10 had the right sign in 3, and was off by 0.45 eV (55%) on average. One reference was measured in supercritical CO₂, and one is our slope through two measured rates. No barrier of a metal precursor, or on a nitride, was checked. As a rough test of energies, one molecule's ligand exchanges in r²SCAN+rVV10 released this share of a whole cycle's measured heat, which includes the film's condensation: 72% for Al₂O₃. RPBE has no dispersion term, so can put a state that dispersion binds, as it does a large adsorbed molecule, far too high. The methods' agreement is therefore also counted without it."], "members": [{"member": "AlN(10-10), with one NH₂ on each top Al and one H on each top N", "r²SCAN+rVV10": 1.44, "HSE06-D3(BJ)": 1.51, "rev-vdW-DF2": 1.3, "RPBE": 0.7, "ωB97M-V": 1.36}, {"member": "hydroxylated α-Al₂O₃(0001), with 15.3 bridging OH per nm²", "r²SCAN+rVV10": 1.41, "HSE06-D3(BJ)": 1.48, "rev-vdW-DF2": 1.25, "RPBE": 1.09, "ωB97M-V": 1.37}], "agreement": {"margin": 0.03, "all methods but RPBE": {"on_each_member's_sign": {"agree": 2, "disagree": 0}, "on_each_pair's_order": {"agree": 0, "disagree": 0, "too_close_to_tell": 1}}, "all methods": {"on_each_member's_sign": {"agree": 2, "disagree": 0}, "on_each_pair's_order": {"agree": 0, "disagree": 1}}, "HSE06-D3(BJ) against r²SCAN+rVV10": {"on_each_member's_sign": {"agree": 2, "disagree": 0}, "on_each_pair's_order": {"agree": 0, "disagree": 0, "too_close_to_tell": 1}, "mean_difference": 0.07, "mean_absolute_difference_as_percent_of_the_mean_size": 4.9, "mean_absolute_difference_in_changes_between_members_as_percent_of_their_mean_size": 0.0}, "rev-vdW-DF2 against r²SCAN+rVV10": {"on_each_member's_sign": {"agree": 2, "disagree": 0}, "on_each_pair's_order": {"agree": 0, "disagree": 0, "too_close_to_tell": 1}, "mean_difference": -0.15, "mean_absolute_difference_as_percent_of_the_mean_size": 10.5, "mean_absolute_difference_in_changes_between_members_as_percent_of_their_mean_size": 66.7}, "ωB97M-V against r²SCAN+rVV10": {"on_each_member's_sign": {"agree": 2, "disagree": 0}, "on_each_pair's_order": {"agree": 0, "disagree": 0, "too_close_to_tell": 1}, "mean_difference": -0.06, "mean_absolute_difference_as_percent_of_the_mean_size": 4.2, "mean_absolute_difference_in_changes_between_members_as_percent_of_their_mean_size": 133.3}, "RPBE against r²SCAN+rVV10": {"on_each_member's_sign": {"agree": 2, "disagree": 0}, "on_each_pair's_order": {"agree": 0, "disagree": 0, "too_close_to_tell": 1}, "mean_difference": -0.53, "mean_absolute_difference_as_percent_of_the_mean_size": 37.2, "mean_absolute_difference_in_changes_between_members_as_percent_of_their_mean_size": 1400.0}}}, {"quantity": "the saddle's energy from the gas, in eV", "methods_and_checks": ["Plane-wave PAW DFT on slabs in the DFT code, with no zero-point terms. A learned potential proposed the structures, r²SCAN+rVV10 converged them, and any other method is a single point on those. This sort of step missed our check against measurements. Against 4 measured apparent activation energies, of silanes with silica's OH and of water with Al–CH₃, with zero-point terms added, r²SCAN+rVV10 was off by 0.27 eV on average (31% of their mean size), and too low in 2. On the same structures the error was 0.26 eV (30%) in HSE06-D3(BJ), 0.28 eV (33%) in rev-vdW-DF2, 0.48 eV (56%) in RPBE. Of 5 differences over 0.3 eV between those cases, r²SCAN+rVV10 had the right sign in 3, and was off by 0.45 eV (55%) on average. One reference was measured in supercritical CO₂, and one is our slope through two measured rates. No barrier of a metal precursor, or on a nitride, was checked. As a rough test of energies, one molecule's ligand exchanges in r²SCAN+rVV10 released this share of a whole cycle's measured heat, which includes the film's condensation: 72% for Al₂O₃. RPBE has no dispersion term, so can put a state that dispersion binds, as it does a large adsorbed molecule, far too high. The methods' agreement is therefore also counted without it."], "members": [{"member": "AlN(10-10), with one NH₂ on each top Al and one H on each top N", "r²SCAN+rVV10": -1.89, "HSE06-D3(BJ)": -2.12, "rev-vdW-DF2": -1.64, "RPBE": -0.46, "ωB97M-V": -1.83}, {"member": "hydroxylated α-Al₂O₃(0001), with 15.3 bridging OH per nm²", "r²SCAN+rVV10": -1.8, "HSE06-D3(BJ)": -2.04, "rev-vdW-DF2": -1.6, "RPBE": -0.16, "ωB97M-V": -1.75}], "agreement": {"margin": 0.03, "all methods but RPBE": {"on_each_member's_sign": {"agree": 2, "disagree": 0}, "on_each_pair's_order": {"agree": 1, "disagree": 0}}, "all methods": {"on_each_member's_sign": {"agree": 2, "disagree": 0}, "on_each_pair's_order": {"agree": 1, "disagree": 0}}, "HSE06-D3(BJ) against r²SCAN+rVV10": {"on_each_member's_sign": {"agree": 2, "disagree": 0}, "on_each_pair's_order": {"agree": 1, "disagree": 0}, "mean_difference": -0.235, "mean_absolute_difference_as_percent_of_the_mean_size": 12.7, "mean_absolute_difference_in_changes_between_members_as_percent_of_their_mean_size": 11.1}, "rev-vdW-DF2 against r²SCAN+rVV10": {"on_each_member's_sign": {"agree": 2, "disagree": 0}, "on_each_pair's_order": {"agree": 1, "disagree": 0}, "mean_difference": 0.225, "mean_absolute_difference_as_percent_of_the_mean_size": 12.2, "mean_absolute_difference_in_changes_between_members_as_percent_of_their_mean_size": 55.6}, "ωB97M-V against r²SCAN+rVV10": {"on_each_member's_sign": {"agree": 2, "disagree": 0}, "on_each_pair's_order": {"agree": 1, "disagree": 0}, "mean_difference": 0.055, "mean_absolute_difference_as_percent_of_the_mean_size": 3.0, "mean_absolute_difference_in_changes_between_members_as_percent_of_their_mean_size": 11.1}, "RPBE against r²SCAN+rVV10": {"on_each_member's_sign": {"agree": 2, "disagree": 0}, "on_each_pair's_order": {"agree": 1, "disagree": 0}, "mean_difference": 1.54, "mean_absolute_difference_as_percent_of_the_mean_size": 83.2, "mean_absolute_difference_in_changes_between_members_as_percent_of_their_mean_size": 233.3}}}, {"quantity": "the adsorption energy, in eV", "methods_and_checks": ["Plane-wave PAW DFT on slabs in the DFT code, with no zero-point terms. A learned potential proposed the structures, r²SCAN+rVV10 converged them, and any other method is a single point on those. This sort of step missed our check against measurements. Against 4 measured apparent activation energies, of silanes with silica's OH and of water with Al–CH₃, with zero-point terms added, r²SCAN+rVV10 was off by 0.27 eV on average (31% of their mean size), and too low in 2. On the same structures the error was 0.26 eV (30%) in HSE06-D3(BJ), 0.28 eV (33%) in rev-vdW-DF2, 0.48 eV (56%) in RPBE. Of 5 differences over 0.3 eV between those cases, r²SCAN+rVV10 had the right sign in 3, and was off by 0.45 eV (55%) on average. One reference was measured in supercritical CO₂, and one is our slope through two measured rates. No barrier of a metal precursor, or on a nitride, was checked. As a rough test of energies, one molecule's ligand exchanges in r²SCAN+rVV10 released this share of a whole cycle's measured heat, which includes the film's condensation: 72% for Al₂O₃. RPBE has no dispersion term, so can put a state that dispersion binds, as it does a large adsorbed molecule, far too high. The methods' agreement is therefore also counted without it."], "members": [{"member": "AlN(10-10), with one NH₂ on each top Al and one H on each top N", "r²SCAN+rVV10": -2.42, "HSE06-D3(BJ)": -2.73, "rev-vdW-DF2": -2.16, "RPBE": -0.95, "ωB97M-V": -2.44}, {"member": "hydroxylated α-Al₂O₃(0001), with 15.3 bridging OH per nm²", "r²SCAN+rVV10": -2.98, "HSE06-D3(BJ)": -3.27, "rev-vdW-DF2": -2.69, "RPBE": -1.25, "ωB97M-V": -3.0}], "agreement": {"margin": 0.03, "all methods but RPBE": {"on_each_member's_sign": {"agree": 2, "disagree": 0}, "on_each_pair's_order": {"agree": 1, "disagree": 0}}, "all methods": {"on_each_member's_sign": {"agree": 2, "disagree": 0}, "on_each_pair's_order": {"agree": 1, "disagree": 0}}, "HSE06-D3(BJ) against r²SCAN+rVV10": {"on_each_member's_sign": {"agree": 2, "disagree": 0}, "on_each_pair's_order": {"agree": 1, "disagree": 0}, "mean_difference": -0.3, "mean_absolute_difference_as_percent_of_the_mean_size": 11.1, "mean_absolute_difference_in_changes_between_members_as_percent_of_their_mean_size": 3.6}, "rev-vdW-DF2 against r²SCAN+rVV10": {"on_each_member's_sign": {"agree": 2, "disagree": 0}, "on_each_pair's_order": {"agree": 1, "disagree": 0}, "mean_difference": 0.275, "mean_absolute_difference_as_percent_of_the_mean_size": 10.2, "mean_absolute_difference_in_changes_between_members_as_percent_of_their_mean_size": 5.4}, "ωB97M-V against r²SCAN+rVV10": {"on_each_member's_sign": {"agree": 2, "disagree": 0}, "on_each_pair's_order": {"agree": 1, "disagree": 0}, "mean_difference": -0.02, "mean_absolute_difference_as_percent_of_the_mean_size": 0.7, "mean_absolute_difference_in_changes_between_members_as_percent_of_their_mean_size": 0.0}, "RPBE against r²SCAN+rVV10": {"on_each_member's_sign": {"agree": 2, "disagree": 0}, "on_each_pair's_order": {"agree": 1, "disagree": 0}, "mean_difference": 1.6, "mean_absolute_difference_as_percent_of_the_mean_size": 59.3, "mean_absolute_difference_in_changes_between_members_as_percent_of_their_mean_size": 46.4}}}, {"quantity": "the reaction energy, in eV", "methods_and_checks": ["Plane-wave PAW DFT on slabs in the DFT code, with no zero-point terms. A learned potential proposed the structures, r²SCAN+rVV10 converged them, and any other method is a single point on those. This sort of step missed our check against measurements. Against 4 measured apparent activation energies, of silanes with silica's OH and of water with Al–CH₃, with zero-point terms added, r²SCAN+rVV10 was off by 0.27 eV on average (31% of their mean size), and too low in 2. On the same structures the error was 0.26 eV (30%) in HSE06-D3(BJ), 0.28 eV (33%) in rev-vdW-DF2, 0.48 eV (56%) in RPBE. Of 5 differences over 0.3 eV between those cases, r²SCAN+rVV10 had the right sign in 3, and was off by 0.45 eV (55%) on average. One reference was measured in supercritical CO₂, and one is our slope through two measured rates. No barrier of a metal precursor, or on a nitride, was checked. As a rough test of energies, one molecule's ligand exchanges in r²SCAN+rVV10 released this share of a whole cycle's measured heat, which includes the film's condensation: 72% for Al₂O₃. RPBE has no dispersion term, so can put a state that dispersion binds, as it does a large adsorbed molecule, far too high. The methods' agreement is therefore also counted without it."], "members": [{"member": "AlN(10-10), with one NH₂ on each top Al and one H on each top N", "r²SCAN+rVV10": -1.55, "HSE06-D3(BJ)": -1.87, "rev-vdW-DF2": -1.37, "RPBE": -0.39, "ωB97M-V": -1.63}, {"member": "hydroxylated α-Al₂O₃(0001), with 15.3 bridging OH per nm²", "r²SCAN+rVV10": -1.86, "HSE06-D3(BJ)": -2.07, "rev-vdW-DF2": -1.72, "RPBE": -0.82, "ωB97M-V": -1.93}], "agreement": {"margin": 0.03, "all methods but RPBE": {"on_each_member's_sign": {"agree": 2, "disagree": 0}, "on_each_pair's_order": {"agree": 1, "disagree": 0}}, "all methods": {"on_each_member's_sign": {"agree": 2, "disagree": 0}, "on_each_pair's_order": {"agree": 1, "disagree": 0}}, "HSE06-D3(BJ) against r²SCAN+rVV10": {"on_each_member's_sign": {"agree": 2, "disagree": 0}, "on_each_pair's_order": {"agree": 1, "disagree": 0}, "mean_difference": -0.265, "mean_absolute_difference_as_percent_of_the_mean_size": 15.5, "mean_absolute_difference_in_changes_between_members_as_percent_of_their_mean_size": 35.5}, "rev-vdW-DF2 against r²SCAN+rVV10": {"on_each_member's_sign": {"agree": 2, "disagree": 0}, "on_each_pair's_order": {"agree": 1, "disagree": 0}, "mean_difference": 0.16, "mean_absolute_difference_as_percent_of_the_mean_size": 9.4, "mean_absolute_difference_in_changes_between_members_as_percent_of_their_mean_size": 12.9}, "ωB97M-V against r²SCAN+rVV10": {"on_each_member's_sign": {"agree": 2, "disagree": 0}, "on_each_pair's_order": {"agree": 1, "disagree": 0}, "mean_difference": -0.075, "mean_absolute_difference_as_percent_of_the_mean_size": 4.4, "mean_absolute_difference_in_changes_between_members_as_percent_of_their_mean_size": 3.2}, "RPBE against r²SCAN+rVV10": {"on_each_member's_sign": {"agree": 2, "disagree": 0}, "on_each_pair's_order": {"agree": 1, "disagree": 0}, "mean_difference": 1.1, "mean_absolute_difference_as_percent_of_the_mean_size": 64.5, "mean_absolute_difference_in_changes_between_members_as_percent_of_their_mean_size": 38.7}}}]}